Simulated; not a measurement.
{"film": "amorphous In–W–Zn oxide (In:W:Zn = 3:1:2)", "defect": "one added H", "series": "Added H atoms in amorphous In–W–Zn oxide (In:W:Zn = 3:1:2), from site to site", "method": "Plane-wave PAW DFT in our DFT code, at the one k-point (¼, ¼, ¼) and at the film's own fixed lattice. r²SCAN found the structures, with the middle of a smooth cutoff at 330 eV in the searches and then at 540 eV. HSE06, DD-PBE0 and HISS are single points at those structures, at 510 eV. DD-PBE0 has 1/ε∞ = 0.254 of exact exchange, by the film's calculated ε∞, and HISS is a double range-separated hybrid. An even number of electrons was relaxed without spin, and then tested for a lower magnetic state in r²SCAN, but in the hybrids' single points only at saddles with a narrow gap, and where W has about a fifth or more of r²SCAN's highest filled level. \"HSE06, relaxed\" is no single point, but has each structure converged again in HSE06. At each charge DFT relaxed starting structures about the site, and for a full shell that stayed there a learned potential proposed more. The lowest form at the site was taken, which needn't be the lowest in the cell. Where hops were searched, it then settled, step by step, into any lower minimum that it reaches with its electrons kept, either over less than 0.2 eV or, if that minimum is no hop away, by a way no higher than its lowest hop. Values are for the settled form unless they say otherwise. No search was made for single electrons on one or two W ions, which r²SCAN may not hold. H was searched throughout one sphere, of radius 3.5 Å about an O, so its forms lie at different places. At +1 it's a hydroxyl. At −1 it was searched as H⁻ on metal, and separately as a hydroxyl beside two electrons that metals trap within 4.2 Å of the H, and a level takes the lower of those in each method unless it says otherwise. That second search mostly began by drawing two metals together as the O between them made way, or by making room for a lone pair on any Sn, Sb or Ge. It had no learned potential, hops or settling, so how fast its form arises is unknown, and charge 0 wasn't started from it. A formation energy has the Fermi level at the conduction edge, counts O from ½O₂ and H from ½H₂ at rest, and has Kumagai and Oba's correction for a charge's images. A level (q/q′) is the Fermi level at which those charges tie. Levels are counted from the same method's conduction edge in the perfect cell, with its atoms at rest, so a negative one is in the gap and a positive one in the band. That edge is at Γ, from a 2×2×2 mesh. Electrons that spread over more than a quarter of the atoms are the band's, and give no value. Atoms' shares and charges, lengths and harmonic wavenumbers are r²SCAN's. A free energy adds the ideal gas and three modes for each atom that comes or goes, and no other change in the film's vibrations or edges. To see whether the glass itself had relaxed, each full shell's form was undone, with any missing O put back in the best of up to 25 holes. A form one hop away wasn't, and may include such a gain. It's the end of one of the lowest few hops, and others may end lower. A metal counts as bonded to O and to H within 2.65 and 2.45 Å for In, 2.55 and 2.25 Å for W and 2.5 and 2.25 Å for Zn. A bond to O is broken or made if it passes that by 0.15 Å on both sides. Coordinates are in Å from the O, the vacant site, the H or the middle of two H.", "film's_making": "The film is modelled by 6 cubic and periodic cells of 155 atoms, with no surface and no hydrogen of their own. They're fully oxidised (In at +3, W at +6, Zn at +2), so no cation dopes them, and they have no carriers. A learned potential cooled each from a melt, at 30 K/ps from 1,900 to 700 K, at no pressure. Its cations began mixed at random, and cells so small can't show whether they would separate. r²SCAN relaxed the cells to zero pressure, though a cube keeps a shear stress, mostly of 1 to 2 GPa, and aged them: it put a vacancy (neutral, and +2) or a proton at each O, or a hydride beside each metal atom, relaxed, undid that and relaxed again, and kept forms that were over 0.04 eV lower with no O–O or metal–metal bond. A wider search can still find lower ones. A sputtered or ALD film isn't made so, and its structure may differ.", "known_errors": "A random sample of defects was repeated, across some tens of amorphous oxides of In or Sn with various other cations. At the same structures, 34 r²SCAN levels differed in VASP by 0.03 eV, and 70 formation energies by 0.05 (root mean squares; 2 and 4% of the gap). From each method's conduction edge, 136 levels lay on average 0.53 eV higher in r²SCAN than in the RPA with G₀W₀'s edge, and 0.38 higher in HSE06 (20 and 14% of G₀W₀'s gap). DD-PBE0's and HISS's differed from the RPA's by 2 and 4% of it (root mean squares), though their gaps are 19 and 23% wider. None of those was a one-electron level, or that of a hydroxyl's own search. At 16 sites in ten oxides with other cations than In, Ga and Zn, about 50% more starts were added to r²SCAN's search for a hydroxyl at −1. Fourteen kept their energy within 0.05 eV. One came out 0.09 eV higher, and one 0.74 lower, which lowers its level by about a third of r²SCAN's gap. The following tests are of the same methods in amorphous In–Ga–Zn oxides. At 34 sites r²SCAN's search was repeated with twice the effort and another seed. Of their 60 forms, 49 kept their energy within 0.05 eV. Seven came out lower, by up to 0.4 eV (about 30% of r²SCAN's gap), and four higher, by up to 0.75. Forms in five compositions were relaxed again in cells eight times as large, in r²SCAN at the lower cutoff and with no new search. Some bare vacancies then gave their electrons to the band, and fell by 0.4 to 1.5 eV (30% of r²SCAN's gap or more), so the small cell can hold forms that a film wouldn't. They were all three neutral ones whose filled level lay within 0.3 eV of the conduction edge, three of 13 from there to 0.7, and seven of nine at +1 within 0.6, but none of 13 deeper forms. With electrons kept at the defect, 39 levels moved by 0.05 eV (root mean square; 4% of that gap), and 81 formation energies by 0.06, but 20 others, in which more than five atoms move over 0.5 Å, by 0.18 (15%). Those tests were made before the hydroxyl was searched at −1. With about twice the starts its energy stayed within 0.05 eV at 17 of 24 sites, fell at six, by up to 0.3 eV (about 25% of r²SCAN's gap), and rose at one, by 0.4. A site then also starts from the whole cell's other minima, which lowered about one in eight, by a median of 0.3 eV and up to 1.2. Others may be missed by as much. In cells eight times as large, 20 forms with two electrons trapped beside one H were relaxed again too. Five of the nine whose filled level lay over r²SCAN's conduction edge or within 0.3 eV of it gave them to the band, but none of 11 deeper ones. With their electrons kept, their levels moved by 0.05 eV (root mean square; 3% of r²SCAN's gap). With the hydroxyl, 13 r²SCAN levels differed in VASP by 0.02 eV (2% of the gap), and 11 lay on average 0.57 eV over the RPA's, HSE06's 0.36 over, DD-PBE0's 0.04 under and HISS's 0.06 over (19, 12, 1 and 2% of G₀W₀'s gap). The correction for images puts its whole charge at the H, which by a model of two point charges lowers its level by about 0.02 eV.", "lab_check": "Nothing that this method gives for defects in this film has been checked against measurements. Against six measured amorphous oxides with Sn or Mg, HSE06's gaps were on average 31% too narrow, and HISS's and DD-PBE0's 12 and 15% off (root mean squares). What follows is of the same method in oxides of In, Ga and Zn alone. We found no measured thermodynamic level or formation energy of this defect in an amorphous film, so those and their trends with composition are unchecked. r²SCAN and HSE06 make H a shallow donor in crystalline ZnO, In₂O₃ and β-Ga₂O₃, as H or muonium is observed to be, while DD-PBE0 and HISS put its (+1/−1) level 0.3 eV under β-Ga₂O₃'s conduction edge. In dense amorphous InGaZnO₄ each method makes the lowest H⁺ stabler than the lowest H⁻ up to the conduction edge, in all eight cells, and in HSE06 no neutral atom was stable at any of 58 sites, as measured carriers and muons imply. A hydroxyl beside two trapped electrons, which was searched after that check, is stabler than the cell's lowest H⁺ at the edge in one of them in DD-PBE0 and HISS, and in none in r²SCAN or HSE06. With no bar set, H⁻'s filled level there (at the 50 or so sites where it stood out from the valence band) was on average 27% shallower in HSE06 than a measured state that grows with H but may be OH's, and 3 to 6% deeper in HISS and DD-PBE0. Five of hydrogen's harmonic wavenumbers in crystalline ZnO and In₂O₃ were 5.3% from measured ones in r²SCAN (root mean square, with the stretches' anharmonicity taken out), which just misses our bar of 5%. HSE06's gap of amorphous InGaZnO₄ is 21% under measured ones, and DD-PBE0's and HISS's are 8 to 9% over.", "cell": {"atoms": "In30 W10 Zn20 O95", "side_Å": 12.83, "film's_density_g/cm³": 6.67}, "site": "cell 1, site 63, an O that was chosen at random, apart from its cell's others", "cell's_gap_eV": {"r²SCAN": 1.93, "HSE06": 3.01, "DD-PBE0": 3.77, "HISS": 3.9, "HSE06, relaxed": 3.03}, "calculated_static_permittivity_in_the_correction": 18.7, "charges": [{"charge": "+1", "starting_structures": "53, of which 8 went to another place or bonding", "hydrogen_is": "a hydroxyl", "hydrogen": [{"nearest_O_Å": 0.967, "next_O_Å": 2.29, "between_those_O_Å": 2.69, "nearest_O's_metals": "In at 2.21 Å (6 O), W at 2.23 Å (6 O), In at 2.25 Å (5 O)", "Bader_charge_e": 0.59}], "from_the_chosen_site_Å": 3.29, "film's_change": {"furthest_move": "O by 0.18 Å"}, "atoms_within_3.5_Å_xyz": "H 0.00 0.00 0.00; O -0.66 -0.51 0.49; O -1.08 1.95 -0.51; O 1.17 0.11 -2.06; In -2.27 0.99 0.94; O 1.64 -0.43 2.06; In -0.56 1.15 -2.40; W -2.09 -1.81 -0.61; Zn 2.32 1.29 -1.03; In -0.25 -1.58 2.38; O -2.34 -0.28 -1.64; O -0.71 -2.48 -1.49; W 2.58 -1.56 0.82; O 3.30 -0.04 0.08; O -1.62 -2.77 1.03; O 2.30 -2.41 -0.72; O -3.27 -0.90 0.77", "H's_wavenumbers_cm⁻¹": [3707, 883, 567], "formation_energy_eV": {"r²SCAN": -0.39, "HSE06": -0.21, "DD-PBE0": 0.13, "HISS": 0.06, "HSE06, relaxed": -0.19}, "of_which_the_images'_correction_in_r²SCAN_eV": 0.1, "to_add_for_a_free_energy_eV": {"for its H, against 0.05 bar of H₂": {"100 °C": 0.43, "250 °C": 0.55}}}, {"charge": "0", "searched_without": "any start from the hydroxyl beside trapped electrons, which with one electron may be a form too, and the lowest", "starting_structures": "2, of which 2 gave electrons to the conduction band", "no_form": "r²SCAN found none here, and the hybrids weren't tried."}, {"charge": "−1", "searched_as": "H⁻ on metal", "starting_structures": "45, of which 9 went to another place or bonding and 4 gave electrons to the conduction band", "hydrogen_is": "H on metal", "hydrogen": [{"nearest_O_Å": 2.38, "its_metals": "In at 1.76 Å (4 O), Zn at 1.80 Å (4 O)", "Bader_charge_e": -0.39}], "from_the_chosen_site_Å": 3.18, "film's_change": {"furthest_move": "O by 1.48 Å", "move_over_0.5_Å": "4 O and 1 In", "bonds_broken": "2 In–O", "bonds_made": "2 In–O"}, "atoms_within_3.5_Å_xyz": "H 0.00 0.00 0.00; In 1.38 -0.97 -0.51; Zn -1.19 1.35 0.06; O 0.57 2.20 0.69; O -2.43 0.06 -1.01; O -0.18 -2.02 -1.69; O -1.07 -2.16 1.12; O 2.57 0.72 -0.95; O 1.64 -2.14 1.22; W -1.59 -1.10 -2.28; O -1.75 1.21 2.12; O -0.77 0.42 -2.99; In 0.42 1.96 2.79; W 0.15 -2.54 2.36", "H's_wavenumbers_cm⁻¹": [1737, 783, 571], "highest_filled_Kohn–Sham_level_with_over_8%_on_H,_where_near_or_over_the_valence_edge_eV": {"HSE06": -2.83, "DD-PBE0": -3.58, "HISS": -3.65, "HSE06, relaxed": -2.87}, "formation_energy_eV": {"r²SCAN": 0.83, "HSE06": 0.63, "DD-PBE0": 0.28, "HISS": 0.33, "HSE06, relaxed": 0.61}, "of_which_the_images'_correction_in_r²SCAN_eV": 0.09, "to_add_for_a_free_energy_eV": {"for its H, against 0.05 bar of H₂": {"100 °C": 0.31}}}, {"charge": "−1", "searched_as": "a hydroxyl beside two trapped electrons", "starting_structures": "98, of which 29 gave electrons to the conduction band, 19 went to another place or bonding and 3 trapped their charge elsewhere in the film", "hydrogen_is": "a hydroxyl", "hydrogen": [{"nearest_O_Å": 0.971, "next_O_Å": 2.55, "between_those_O_Å": 3.1, "nearest_O's_metals": "Zn at 2.03 Å (4 O), Zn at 2.05 Å (4 O), In at 2.43 Å (6 O)", "Bader_charge_e": 0.58}], "trapped_electrons": {"of_the_highest_filled_level": "In with 3 O has 35% (and gains 0.92 e), Zn with 4 O has 12% (and gains 0.14 e)", "closest_of_those_metals": "In–Zn at 2.76 Å, against 3.22 in the perfect film"}, "from_the_chosen_site_Å": 2.57, "film's_change": {"furthest_move": "O by 1.39 Å", "move_over_0.5_Å": "1 O", "bonds_broken": "1 In–O and 1 Zn–O", "bonds_made": "1 In–O and 1 Zn–O"}, "atoms_within_3.5_Å_xyz": "H 0.00 0.00 0.00; O -0.60 0.43 0.63; Zn -1.55 1.98 -0.25; O -1.01 -1.82 -1.47; Zn -1.66 -0.98 1.69; O 1.64 -0.65 -1.94; O 2.38 1.05 1.26; In 0.62 1.99 2.03; O 0.05 -1.77 2.35; O 2.35 -1.76 0.53; O 0.04 3.01 0.34; O -2.54 1.20 -1.78; Zn -2.03 -0.53 -2.59; W 3.03 -0.56 1.66", "H's_wavenumbers_cm⁻¹": [3670, 846, 678], "trapped_electrons'_Kohn–Sham_level_eV": {"r²SCAN": -1.11, "HSE06": -1.72, "DD-PBE0": -2.44, "HISS": -2.2, "HSE06, relaxed": -1.74}, "formation_energy_eV": {"r²SCAN": 0.25, "HSE06": 0.06, "DD-PBE0": -0.28, "HISS": -0.07, "HSE06, relaxed": 0.03}, "of_which_the_images'_correction_in_r²SCAN_eV": 0.05, "to_add_for_a_free_energy_eV": {"for its H, against 0.05 bar of H₂": {"100 °C": 0.44}}, "relaxed_at_+1,_in_r²SCAN_at_the_lower_cutoff": {"over_the_form_given_at_+1_eV": 1.07, "film's_furthest_atom_from_its_first_place_Å": 0.44}}], "level_(+1/−1)_from_the_conduction_edge_eV": {"r²SCAN": 0.32, "HSE06": 0.13, "DD-PBE0": -0.2, "HISS": -0.07, "HSE06, relaxed": 0.11}, "that_level_with_each_form_at_−1_eV": {"searched as H⁻ on metal": {"r²SCAN": 0.61, "HSE06": 0.42, "DD-PBE0": 0.08, "HISS": 0.13, "HSE06, relaxed": 0.4}, "searched as a hydroxyl beside two trapped electrons": {"r²SCAN": 0.32, "HSE06": 0.13, "DD-PBE0": -0.2, "HISS": -0.07, "HSE06, relaxed": 0.11}}, "stable_charge_at_the_conduction_edge,_before_any_hop": {"r²SCAN": "+1", "HSE06": "+1", "DD-PBE0": "−1", "HSE06, relaxed": "+1"}, "those_methods_agree_on_it": false, "repeats": [{"method": "Exact exchange with RPA correlation in our DFT code, on r²SCAN's orbitals, with a screening cutoff of 200 eV and at the same k-point and structures. The program warns of so coarse a mesh, but in one InGaZnO₄ cell a 2×2×2 one moved a level and two barriers by under 0.01 eV (about 1% of a barrier). The gap and the edge are G₀W₀'s, on r²SCAN, with a 2×2×2 mesh and a screening cutoff of 100 eV, and the images' correction is r²SCAN's.", "cell's_gap_eV": 3.36, "level_(+1/−1)_with_the_first_form_at_−1,_from_the_conduction_edge_eV": 0.0}], "note_on_the_runs": "A run of rough relaxations has up to four, with the time of all and the steps of the longest.", "run_times": ["rough r²SCAN relaxations of a search, in our DFT code, 58 runs (155 to 156 atoms): 73 to 2,854 s each on 4 vCPUs (AMD EPYC, Intel Xeon).", "relaxations with a learned potential, and not DFT, 2 runs (156 atoms): 6 to 8 s each on one shared H100.", "r²SCAN relaxation and single point, in our DFT code, 4 runs (155 to 156 atoms): 376 to 551 s each on 8 vCPUs (Intel Xeon).", "single points in HSE06, DD-PBE0, HISS, with the search for lower states, in our DFT code, 3 runs (156 atoms): 772 to 1,009 s each on 16 vCPUs (AMD EPYC, Intel Xeon).", "HSE06 relaxation and single point, in our DFT code, 3 runs (156 atoms): 406 to 998 s each on 16 vCPUs (AMD EPYC, Intel Xeon).", "r²SCAN force constants by finite differences, in our DFT code, 3 runs (156 atoms): 357 to 693 s each on 8 vCPUs (AMD EPYC, Intel Xeon).", "the molecule H₂ in each method, in our DFT code (2 atoms): 42 s on one H200.", "single point with r²SCAN, then GW, in our DFT code (155 atoms): 42 s on one H100.", "single point with r²SCAN, then the RPA, in our DFT code, 2 runs (156 atoms): 98 to 113 s each on one H100.", "single points in HSE06, DD-PBE0, HISS, with the search for lower states, in our DFT code (155 atoms): 58 s on one H100.", "HSE06 relaxation and single point, in our DFT code (155 atoms): 25 s on one H100.", "single points in r²SCAN, HSE06, DD-PBE0, HISS, with the search for lower states, in our DFT code (155 atoms): 127 s on one H100.", "single points in HSE06, with the search for lower states, in our DFT code (155 atoms): 38 s on one H100."]}